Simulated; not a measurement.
{"formula": "CaSi2O5", "space_group": "P-1", "property": "doping limits", "method": {"name": "r²SCAN supercells of the charged native defects, at one k-point, corrected for their size, and set against HSE06's band edges", "program": "VASP 6.6.1, with our DFT code for the band edges and the permittivity, and pydefect 0.10.1 for the correction", "known_error": "Where two crystals' limits differed by 0.75 eV or more, the one with the lower value had reached the higher measured carrier density in 26 of 26 p-type pairs, mostly against three oxides, and 36 of 47 n-type ones, and in wide gaps the limits can be too hopeful by 0.7 eV or more."}, "notes": ["The limits are from vacancies of Ca, Si and O; interstitial Ca, Si and O; the antisites O on Ca, O on Si, Ca on O, Si on O and Si on Ca. Of the sites of Si and O, only three each were calculated. Net charges are in brackets, with any spin. With its electrons paired, each is taken at its usual charges, or, if it has none, at growing charges of both signs, up to one that is too great for it, and beyond 4 only as far as its ions' full charges lead. Unpaired electrons are tried where one of those states has a level for them. A listed state needn't be the defect's stable one anywhere in the gap, and at a high charge may include carriers that the host traps beside it. The supercell has 128 atoms, and its images lie 10.4 Å apart. There, at one mean-value k-point, away from Γ, VASP relaxed 134 defect structures with PBEsol, and then, with r²SCAN, each defect's best at each charge that it held. A relaxation stops, often at its first step in the second functional, once it is predicted to gain under 4 meV more in the first or 8 meV in the second, and that gain is counted. One that runs out of steps may have up to 50 meV left. The size correction (after Kumagai and Oba) uses a static permittivity of 8.5 to 10.2 by axis.", "A limit is the Fermi level at which the first of these native defects costs nothing, and says nothing of whether a dopant dissolves or is shallow.", "The remaining notes are on the crystal's structure and ground state.", "The measured crystal that matches it was made under high pressure, and may be only metastable at normal pressure.", "The gap in r²SCAN is typically 20 to 30% too narrow, by our tests."], "caution": "Some of these results are doubtful; see the notes after them.", "structure": {"cell": {"a": 6.52, "b": 7.243, "c": 7.55, "alpha": 69.52, "beta": 81.62, "gamma": 84.79}, "sites": [["Ca", "2i", 0.113, 0.5291, 0.2134], ["Ca", "2i", 0.318, 0.9587, 0.3202], ["Si", "1a", 0, 0, 0], ["Si", "1h", 0.5, 0.5, 0.5], ["Si", "2i", 0.1581, 0.1841, 0.5785], ["Si", "2i", 0.3, 0.7468, 0.778], ["Si", "2i", 0.3739, 0.3015, 0.93], ["O", "2i", 0.025, 0.8477, 0.2417], ["O", "2i", 0.0696, 0.199, 0.387], ["O", "2i", 0.1204, 0.8054, 0.9339], ["O", "2i", 0.2167, 0.496, 0.9002], ["O", "2i", 0.2496, 0.3998, 0.5386], ["O", "2i", 0.2537, 0.1002, 0.9853], ["O", "2i", 0.3263, 0.9985, 0.6338], ["O", "2i", 0.3846, 0.6893, 0.5809], ["O", "2i", 0.4499, 0.6573, 0.2554], ["O", "2i", 0.4779, 0.2761, 0.1231]], "relaxed_in": "r²SCAN", "starting_structure": "a measured one from the Crystallography Open Database"}, "values": {"host_band_gap_eV": 6.94, "p_type_limit_above_valence_band_eV": 1.14, "n_type_limit_below_conduction_band_eV": null, "growth_for_these_limits": "the best for each doping"}, "ground_state": {"method": "r²SCAN", "program": "our DFT code", "energy_above_hull_meV_per_atom": 62, "magnetic_order": "none"}, "notes_on_the_results": {"notes": ["Aligned by the mean electrostatic potential, HSE06's valence-band top lies 0.86 eV below r²SCAN's, and its conduction-band bottom 0.22 eV above r²SCAN's, whose gap is 5.85 eV with the supercell's settings. The chemical potentials are bounded by the crystal's competing phases, calculated in our DFT code with r²SCAN at 0 K, and by O₂ at 1000 K and 1 bar, with free energies from CODATA and the NIST-JANAF tables. Any lower form of its own formula is ignored. These energies put the crystal 62 meV per atom above its competing phases of other formulas, so it is taken as level with them, which narrows the chemical potentials' range or fixes them. No growth is in equilibrium with so unstable a crystal. Its own atoms' chemical potentials are on average 0.06 eV higher than those that are used, and one element's may be many times that, which could shift a limit either way.", "p-type limit: 1.14 eV, counted from the valence-band top into the gap. With the Fermi level there, the O vacancy (2+) costs nothing. This is with chemical potentials, counted from the elements at 0 K, of −6.22 eV for Ca, −6.86 eV for Si and −1.10 eV for O, in equilibrium with O₂ gas at 1000 K and 1 bar, solid SiO₂ from the Materials Project and solid CaSiO₃ from the Materials Project.", "In that growth, with the Fermi level at the valence-band top, the formation energies, in the order in which the donors would pin it, are −2.28 eV for the O vacancy (2+), −1.51 eV for Si on O (6+), −0.52 eV for Ca on O (4+), −0.29 eV for interstitial Si (4+), 0.38 eV for Si on Ca (2+), 1.51 eV for Si on O (5+, spin 1/2), 2.45 eV for Si on O (4+), 2.71 eV for interstitial Si (3+, spin 1/2), 2.06 eV for interstitial Ca (2+), 3.58 eV for Ca on O (3+, spin 1/2), 5.00 eV for Si on O (3+, spin 1/2), 2.50 eV for the O vacancy (+, spin 1/2), 5.67 eV for O on Si (2+), 6.32 eV for Ca on O (2+), 7.16 eV for Si on O (2+), 4.12 eV for Si on Ca (+, spin 1/2), 6.15 eV for O on Si (+, spin 1/2), 6.86 eV for interstitial Ca (+, spin 1/2), 11.52 eV for Ca on O (+, spin 1/2) and 12.12 eV for Si on O (+, spin 1/2). Around the O vacancy (2+), its nearest Si (at first 1.60 Å away) moves about 0.9 Å outwards.", "n-type limit: not settled, since a calculation gave no energy for interstitial O (2−), which might pin first. The structures that did settle put it at 1.63 eV or more, counted from the conduction-band bottom into the gap. With the Fermi level at that value, the Ca vacancy (2−) costs nothing. This is with chemical potentials, counted from the elements at 0 K, of −2.79 eV for Ca, 0.00 eV for Si and −4.53 eV for O, in equilibrium with elemental Si, solid SiO₂ from the Materials Project and solid CaSiO₃ from the Materials Project.", "In that growth, with the Fermi level at the conduction-band bottom, the formation energies, in the order in which the acceptors would pin it, are −3.26 eV for the Ca vacancy (2−), −4.86 eV for the Si vacancy (4−), −2.94 eV for O on Ca (4−), −1.97 eV for O on Si (6−), −0.14 eV for O on Ca (3−, spin 1/2), 0.42 eV for O on Si (5−, spin 1/2), 3.17 eV for Si on O (5−, spin 1/2), 2.90 eV for Si on O (4−), 1.58 eV for Si on O (2−), 3.63 eV for O on Si (4−), 4.00 eV for Ca on O (4−), 3.89 eV for Si on O (3−, spin 1/2), 2.85 eV for O on Ca (2−), 4.63 eV for Ca on O (3−, spin 1/2), 1.99 eV for the Ca vacancy (−, spin 1/2), 6.11 eV for O on Si (3−, spin 1/2), 3.15 eV for Si on O (−, spin 1/2), 6.43 eV for Ca on O (2−), 9.27 eV for O on Si (2−), 7.52 eV for Ca on O (−, spin 1/2), 7.75 eV for O on Ca (−, spin 1/2) and 12.93 eV for O on Si (−, spin 1/2). Where a defect costs more at a greater charge, by these energies it never takes that charge with the Fermi level in the gap. For the Si vacancy (3−) there is only a rough estimate from PBEsol, by which it would pin the Fermi level later. Around the Ca vacancy (2−), its 8 nearest O (at first 2.30 to 2.49 Å away) move by up to 0.3 Å outwards.", "HSE06 often falls short in a gap this wide. DD-RSH-CAM, a hybrid whose exact exchange follows the crystal's screening in r²SCAN, puts the band edges 9.0 eV apart, by our DFT code and without spin–orbit coupling. In oxides that is often 0.5 eV or more too wide. With its edges in place of HSE06's, the same defects would give a p-type limit of 2.59 eV. In our tests on four oxides and nitrides, published n-type limits lay within about 0.2 eV of DD-RSH-CAM's, and three p-type ones between the two hybrids'.", "O on Ca (2+), O on Ca (+), O on Si (4+) and O on Si (3+) are left out, since each doesn't hold that charge here, and takes electrons from the valence band or from distant atoms. Whether a defect holds a charge was tested only in PBEsol or r²SCAN, so a state that is left out might be held with the Fermi level between r²SCAN's band edge and HSE06's. One of the runs for each of O on Si (2−) and O on Si (4−) gave no usable energy, so a cheaper form may have been missed.", "Another form of this crystal is 1 meV per atom lower, so this one may be unstable to a distortion that this supercell can't hold."]}, "run_times": {"this_property": ["Our DFT code, r²SCAN single point (32 atoms, 36 k-points): 7 s on 16 vCPUs (AMD EPYC).", "Our DFT code, HSE06 single point with band energies (32 atoms, 18 k-points, bands at 2 k-points): 1.8 min on 16 vCPUs (AMD EPYC).", "Our DFT code, r²SCAN single point with band energies (32 atoms, 60 k-points, bands at 4 k-points): 11 s on 16 vCPUs (AMD EPYC).", "Our DFT code, r²SCAN DFPT Γ-point phonons, permittivity and Born charges with their ground state (32 atoms, 36 k-points, further k-points of its own for the field's response): 86 s on 16 vCPUs (AMD EPYC).", "pydefect, finite-size charge corrections, 173 runs: 2 to 4 s each on 4 vCPUs, summing to 7.2 min.", "Our DFT code, r²SCAN DFPT permittivity and Born charges with their ground state (32 atoms, 36 k-points, further k-points of its own for the field's response): 56 s on 16 vCPUs (Intel Xeon).", "Our DFT code, RPA@r²SCAN dielectric matrix at one q-point with its ground state (32 atoms, 2 k-points, 1,377 empty bands, 150 eV screening cutoff): 30 s on 16 vCPUs (AMD EPYC).", "Our DFT code, DD-RSH-CAM single point (32 atoms, 18 k-points): 1.9 min on 16 vCPUs (AMD EPYC).", "Our DFT code, DD-RSH-CAM's screened stand-in single point with band energies (32 atoms, 18 k-points, bands at 2 k-points): 2.3 min on 16 vCPUs (AMD EPYC).", "Its runs, timed or not, include those on the perfect crystal, and any on an element, but not those behind its hull of competing phases."]}}